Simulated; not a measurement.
{"formula": "LaPdCd2", "space_group": "Cmcm", "property": "surface energy and work function", "of": {"face": "(1 0 0)", "termination": "LaPdCd2, with LaPdCd2 at 2.17 Å beneath it as cut"}, "method": {"name": "r²SCAN on a slab", "program": "dft", "known_error": "In our r²SCAN tests, work functions were 0.2 eV too low on average and up to 0.7 (37 faces of 16 crystals), and five elements' mean surface energies within 21% of measurement; compounds' are untested."}, "notes": ["The surface stress is rough: in our test on one face of a metal, it went from 0.8 to 1.9 N/m with the mesh and the thickness.", "The cut breaks 18.7 La–Cd (3.44 to 3.48 Å), 9.4 Pd–Cd (2.85 Å), 4.7 Cd–Cd (3.13 Å) and 4.7 La–Pd (3.09 Å) bonds per nm², for the two new faces together.", "The slab is bare and stoichiometric. A learned potential (PET-OMat) chose its cut and starting positions, from which r²SCAN relaxed it. A reconstruction may have been missed, and no other thickness was tried."], "values": {"surface_energy_J_per_m2": 1.08, "work_function_eV": 3.4, "tensile_surface_stress_averaged_over_directions_N_per_m": 0.8, "outer_atoms_move_out_from_slab_middle_A": {"La": -0.12, "Pd": -0.11, "Cd": -0.03}}, "structure": {"cell": {"a": 4.345, "b": 10.132, "c": 8.444}, "sites": [["La", "4c", 0, 0.0635, 0.25], ["Pd", "4c", 0, 0.7807, 0.25], ["Cd", "8f", 0, 0.3537, 0.0492]], "relaxed_in": "r²SCAN", "starting_structure": "a calculated one from the Materials Project", "slab": {"atoms": 40, "thickness_A": 10.9, "surface_cell": {"a": 8.44, "b": 10.13, "gamma": 90.0}}}, "ground_state": {"method": "r²SCAN", "program": "dft", "energy_above_hull_meV_per_atom": 0, "magnetic_order": "none"}, "run_times": {"this_property": ["The learned potential PET-OMat, first guess at the structure, which DFT may not use (8 atoms): 15 s on 4 vCPUs (AMD EPYC).", "The learned potential PET-OMat, screening and relaxations of candidate slabs, 3 runs (at most 112 atoms): from 35 s (1 face) to 2.9 min (14 faces) on 16 vCPUs (AMD EPYC), summing to 4.1 min.", "r²SCAN relaxation in a fixed cell, 3 runs (cell with vacuum, 4 steps): from 21 s (16 atoms, 81 k-points) to 72 s (32 atoms, 28 k-points) on 16 vCPUs, summing to 2.4 min.", "r²SCAN single point, 6 runs: from 13 s (8 atoms, 1,352 k-points) to 87 s (32 atoms, 50 k-points, cell with vacuum) on 16 vCPUs, summing to 3.8 min.", "Together these used 2.8 vCPU-hours.", "These runs were for 3 cuts of its faces together."]}}